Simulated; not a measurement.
{"formula": "CsSbSe2", "space_group": "P2_1/c", "property": "surface energy and band edges", "of": {"face": "(1 0 0)", "termination": "Sb, with Se at 0.64 Å beneath it as cut"}, "method": {"name": "r²SCAN+rVV10 on a slab, with HSE06 for the band edges that are marked so", "program": "dft", "known_error": "In our tests on ten faces, ionisation energies were on average 0.4 eV off in HSE06 and 0.8 in r²SCAN, and up to 1.1 and 1.7 too low (MgO), and seven faces' affinities 0.3 and 0.4 eV off on average, and up to 0.9 and 1.2; the surface energy is untested."}, "notes": ["The cut breaks 5.2 Cs–Se (4.27 Å) and 5.2 Sb–Se (3.02 Å) bonds per nm², for the two new faces together.", "The slab is bare and stoichiometric. A learned potential (PET-OMat) chose its cut and starting positions, from which r²SCAN+rVV10 relaxed it, with its middle held. A reconstruction may have been missed.", "The values leave out spin–orbit coupling.", "The remaining notes are on the crystal's structure and ground state.", "A measured crystal that otherwise matches it is reported with a distortion to a lower symmetry, which the calculated one lacks.", "The gap in r²SCAN+rVV10 is typically 20 to 30% too narrow, by our tests."], "structure": {"cell": {"a": 7.571, "b": 10.191, "c": 7.477, "beta": 102.74}, "sites": [["Cs", "4e", 0.1655, 0.0614, 0.2881], ["Sb", "4e", 0.4096, 0.6692, 0.369], ["Se", "4e", 0.1724, 0.7476, 0.5453], ["Se", "4e", 0.3233, 0.07, 0.7964]], "relaxed_in": "r²SCAN+rVV10", "starting_structure": "a calculated one from the Materials Project", "slab": {"atoms": 48, "thickness_A": 22.2, "surface_cell": {"a": 7.48, "b": 10.19, "gamma": 90.0}}}, "values": {"surface_energy_J_per_m2": 0.21, "ionisation_energy_eV": 4.69, "electron_affinity_eV": 3.15, "ionisation_energy_hse06_eV": 4.91, "electron_affinity_hse06_eV": 2.98, "gap_at_face_eV": 1.54, "tensile_surface_stress_averaged_over_directions_N_per_m": 0.2, "outer_atoms_move_out_from_slab_middle_A": {"Sb": 0.0}}, "ground_state": {"method": "r²SCAN+rVV10", "program": "dft", "energy_above_hull_meV_per_atom": 0, "magnetic_order": "none"}, "notes_on_the_results": {"notes": ["Another cut of this face gives 0.23 J/m²."]}, "run_times": {"this_property": ["The learned potential PET-OMat, first guess at the structure, which DFT may not use (16 atoms): 12 s on 4 vCPUs (AMD EPYC).", "The learned potential PET-OMat, screening and relaxations of candidate slabs, 3 runs (at most 128 atoms): from 73 s (1 face) to 10 min (16 faces) on 16 vCPUs, summing to 13 min.", "r²SCAN+rVV10 relaxation in a fixed cell, 6 runs (cell with vacuum): from 36 s (48 atoms, 6 k-points, 6 steps) to 67 s (32 atoms, 6 k-points, 6 steps) on 16 vCPUs (AMD EPYC), summing to 4.8 min.", "r²SCAN+rVV10 relaxation in a fixed cell, 2 runs (32 atoms, cell with vacuum): 1.8 min (6 k-points, 8 steps) and 1.9 min (9 k-points, 6 steps) on 4 vCPUs (AMD EPYC).", "r²SCAN+rVV10 single point, 7 runs: from 11 s (16 atoms, 3×3×3 k-mesh) to 2.4 min (32 atoms, 6 k-points, cell with vacuum) on 4 vCPUs, summing to 6.6 min.", "r²SCAN+rVV10 single point, 8 runs (cell with vacuum): from 11 s (32 atoms, 2 k-points) to 39 s (48 atoms, 9 k-points) on 16 vCPUs (AMD EPYC), summing to 2.9 min.", "r²SCAN+rVV10 single point with band energies, 4 runs (48 atoms, cell with vacuum): from 55 s (6 k-points, bands at 14 k-points) to 1.9 min (9 k-points, bands at 20 k-points) on 16 vCPUs (AMD EPYC), summing to 5.1 min.", "r²SCAN+rVV10 single point with band energies, 2 runs (16 atoms, bands at 1 k-point): 11 s (12 k-points) and 13 s (20 k-points) on 4 vCPUs (AMD EPYC).", "HSE06 single point with band energies (16 atoms, 20 k-points, bands at 2 k-points): 26 s on 32 vCPUs (AMD EPYC).", "HSE06 single point, 4 runs (32 atoms, cell with vacuum): from 44 s (2 k-points) to 74 s (4 k-points) on 16 vCPUs (AMD EPYC), summing to 4.1 min.", "Together these used 8.8 vCPU-hours.", "These runs were for 4 cuts of its faces together."]}}